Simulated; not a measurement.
{"formula": "AgV(SO4)2", "space_group": "R-3", "property": "phonon spectrum", "method": {"name": "harmonic phonons by finite displacements in r²SCAN+U", "program": "Our DFT code for the forces and phonopy 4.13 for the interpolation, with our own scripts for the force constants and sums", "known_error": "In our tests of r²SCAN, 11 of 136 crystals with a measured structure had an imaginary mode, and in 7 crystals whose lowest mode was at 20i to 73i cm⁻¹, VASP's lay within 9 cm⁻¹ of it."}, "notes": ["The force constants are from frozen waves at 4 distinct wavevectors, on a superlattice that is at least 9 Å across.", "The LO–TO splitting is from Born charges and ε∞ found by perturbation theory in our DFT code with PBEsol+U, on the crystal as relaxed in PBEsol+U, with a U of 2.4 eV on V, so the longitudinal modes and the highest frequency are less sure than the rest.", "The zone's boundary is listed only where a wave doubles the cell.", "The dispersion's lines are in the reciprocal axes of the conventional cell, and run from Γ up to the wave that doubles the primitive cell. A point with * is interpolated, which is least sure for the lowest branches, and can make a real mode imaginary. At ζ = 0 the longitudinal modes have their shift for that direction. On a superlattice under 10 Å across, a low mode with * can be off by half or more, as one was in our test of HfVGe.", "A negative frequency is an imaginary one.", "Wavevectors q are in the reciprocal axes of the conventional cell.", "The remaining notes are on the crystal's structure and ground state.", "In our tests on oxides, the gap in r²SCAN with a U missed measured ones by 0.5 eV on average, and was about as often too wide as too narrow.", "r²SCAN+U can choose the wrong magnetic order, or give one to a crystal that really has none."], "caution": "Some of these results are doubtful; see the notes after them.", "structure": {"cell": {"a": 4.747, "c": 21.765}, "sites": [["Ag", "3a", 0, 0, 0], ["V", "3b", 0, 0, 0.5], ["S", "6c", 0, 0, 0.2451], ["O", "6c", 0, 0, 0.3118], ["O", "18f", 0.0215, 0.305, 0.2216]], "relaxed_in": "r²SCAN+U (U = 1 eV on V)", "starting_structure": "a calculated one from the Alexandria database"}, "values": {"has_imaginary_modes": true, "most_imaginary_frequency_cm-1": -21, "most_imaginary_at": "q = (0, 1/2, 1)", "highest_frequency_cm-1": 1259, "optical_frequencies_at_gamma_cm-1": [39, 39, 55, 120, 120, 143, 143, 187, 187, 212, 251, 304, 304, 347, 420, 460, 460, 468, 468, 570, 588, 636, 636, 647, 647, 991, 991, 996, 1015, 1015, 1016, 1172, 1258], "frequencies_at_zone_boundary_cm-1": {"q = (0, 1/2, 1)": [-21, 34, 41, 61, 80, 128, 134, 155, 167, 173, 207, 218, 228, 239, 277, 297, 297, 408, 446, 461, 466, 482, 564, 578, 638, 650, 659, 662, 993, 996, 998, 1034, 1048, 1140, 1200, 1203], "q = (0, 0, 3/2)": [32, 32, 53, 53, 58, 64, 111, 111, 158, 158, 164, 164, 206, 259, 310, 310, 346, 449, 463, 463, 465, 465, 588, 596, 636, 636, 648, 648, 991, 991, 1014, 1015, 1015, 1015, 1258, 1259], "q = (1/2, 0, 1/2)": [34, 38, 51, 74, 108, 141, 149, 149, 151, 173, 197, 214, 226, 234, 286, 289, 295, 412, 456, 456, 460, 474, 567, 578, 639, 644, 659, 669, 995, 995, 997, 1033, 1054, 1161, 1185, 1198]}, "dispersion_cm-1": {"(ζ, 0, 0)": {"ζ = 0": [0, 0, 0, 39, 55, 58, 120, 124, 143, 143, 187, 187, 212, 251, 304, 347, 362, 420, 460, 468, 468, 472, 570, 588, 636, 636, 647, 660, 991, 991, 996, 1015, 1016, 1142, 1172, 1258], "ζ = 3/4*": [23, 33, 47, 59, 81, 111, 116, 137, 161, 167, 181, 197, 210, 244, 287, 312, 367, 388, 458, 462, 470, 471, 566, 584, 639, 643, 653, 669, 991, 995, 1003, 1025, 1032, 1104, 1214, 1232], "ζ = 3/2": [-21, 34, 41, 61, 80, 128, 134, 155, 167, 173, 207, 218, 228, 239, 277, 297, 297, 408, 446, 461, 466, 482, 564, 578, 638, 650, 659, 662, 993, 996, 998, 1034, 1048, 1140, 1200, 1203]}, "(ζ, ζ, 0)": {"ζ = 0": [0, 0, 0, 39, 55, 58, 120, 124, 143, 143, 187, 187, 212, 251, 304, 347, 362, 420, 460, 468, 468, 472, 570, 588, 636, 636, 647, 660, 991, 991, 996, 1015, 1016, 1142, 1172, 1258], "ζ = 1/3*": [30, 42, 43, 74, 84, 135, 143, 170, 178, 182, 204, 205, 223, 235, 241, 281, 370, 370, 453, 457, 462, 470, 571, 571, 635, 650, 661, 665, 996, 996, 1030, 1032, 1035, 1156, 1188, 1190], "ζ = 1/2": [-21, 34, 41, 61, 80, 128, 134, 155, 167, 173, 207, 218, 228, 239, 277, 297, 297, 408, 446, 461, 466, 482, 564, 578, 638, 650, 659, 662, 993, 996, 998, 1034, 1048, 1140, 1200, 1203]}, "(0, 0, ζ)": {"ζ = 0": [0, 0, 0, 39, 39, 78, 120, 120, 143, 143, 187, 187, 212, 258, 304, 304, 347, 447, 460, 460, 468, 468, 588, 593, 636, 636, 647, 647, 991, 991, 1012, 1015, 1015, 1016, 1256, 1258], "ζ = 3/4*": [26, 26, 32, 44, 44, 75, 115, 115, 149, 149, 177, 177, 210, 258, 307, 307, 346, 448, 461, 461, 467, 467, 588, 595, 636, 636, 648, 648, 991, 991, 1013, 1015, 1015, 1016, 1257, 1259], "ζ = 3/2": [32, 32, 53, 53, 58, 64, 111, 111, 158, 158, 164, 164, 206, 259, 310, 310, 346, 449, 463, 463, 465, 465, 588, 596, 636, 636, 648, 648, 991, 991, 1014, 1015, 1015, 1015, 1258, 1259]}}, "density_of_states": {"bin_width_cm-1": 100, "percent_of_modes": [14, 17, 12, 6, 12, 6, 11, 0, 0, 6, 8, 5, 3], "percent_imaginary": 0.3}, "mean_frequency_cm-1": null, "zero_point_energy_meV_per_atom": null, "vibrational_entropy_J_per_K_mol_atoms": null, "isochoric_heat_capacity_J_per_K_mol_atoms": null}, "ground_state": {"method": "r²SCAN+U", "program": "our DFT code", "energy_above_hull_meV_per_atom": 7, "magnetic_order": "ferromagnetic", "kind_of_order_is_decided_in_this_method": false}, "notes_on_the_results": {"notes": ["There are imaginary modes at 1 of the 4 wavevectors that were calculated. The lowest calculated mode is 21i cm⁻¹ at q = (0, 1/2, 1). It has 45% of its kinetic energy on O, 34% on Ag and 11% on V. O moves furthest. So the crystal would probably distort at 0 K, unless zero-point motion prevents it. Heat can make such a structure stable, which harmonic phonons can't show.", "The optical frequencies at Γ are without the shift of the longitudinal modes, which takes none above the highest.", "The sums over the modes don't count as values, since they need every mode to be real. With every imaginary mode, which is 0.3% of all, taken as a real one of the same size, the sums over the zone give a mean frequency of 482 cm⁻¹, a zero-point energy of 89.7 meV per atom, and at 298 K an entropy of 20.3 and a heat capacity of 16.3 J/(K·mol of atoms). The lowest gap in the spectrum runs from 482 to 563 cm⁻¹.", "The forces are those of its calculated ferromagnetic order at 0 K.", "The remaining notes are on the crystal's structure and ground state.", "The crystal lies 7 meV per atom above another structure of this formula, one from the Materials Project in space group C2/m.", "The magnetic order is undecided, since the lowest states are too close to rank with confidence."]}, "run_times": {"this_property": ["Our DFT code, r²SCAN+U single point (12 atoms, 200 k-points, spin-polarised): 24 s on 4 vCPUs (AMD EPYC).", "Our DFT code, r²SCAN+U single point, 59 runs (spin-polarised): from 14 s (12 atoms, 200 k-points) to 61 s (24 atoms, 100 k-points) on 16 vCPUs, summing to 38 min.", "Our DFT code, PBEsol+U single point, 4 runs (12 atoms, spin-polarised): from 6 s (32 k-points, light settings) to 8 s (81 k-points) on 4 vCPUs (AMD EPYC), summing to 28 s.", "Our DFT code, PBEsol+U search for the lowest filling of the orbitals, 2 runs (12 atoms, 25 k-points, spin-polarised, light settings): 3 to 13 s each on 4 vCPUs (AMD EPYC).", "Our DFT code, PBEsol+U relaxation (12 atoms, 81 k-points, spin-polarised, 8 steps): 20 s on 4 vCPUs (AMD EPYC).", "Our DFT code, PBEsol+U relaxation (12 atoms, 256 k-points, spin-polarised, 2 steps): 9 s on 16 vCPUs (AMD EPYC).", "Our DFT code, PBEsol+U single point with band energies (12 atoms, 256 k-points, bands at 68 k-points, spin-polarised): 11 s on 16 vCPUs (AMD EPYC).", "Our DFT code, PBEsol+U single point with band energies (12 atoms, 256 k-points, bands at 12 k-points, spin-polarised): 16 s on 4 vCPUs (AMD EPYC).", "Our DFT code, PBEsol+U DFPT permittivity and Born charges with their ground state (12 atoms, 108 k-points, further k-points of its own for the field's response, spin-polarised): 23 s on 16 vCPUs (AMD EPYC).", "phonopy, phonon spectrum and thermal properties from given force constants (12 atoms): 26 s on 4 vCPUs (Intel Xeon).", "phonopy, phonon density of states from given force constants (12 atoms): 12 s on 4 vCPUs (Intel Xeon).", "phonopy, phonon dispersion from given force constants (12 atoms): 1 s on 4 vCPUs (Intel Xeon).", "Together these used 10 vCPU-hours."]}}